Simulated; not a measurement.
{"formula": "PdB2O4", "space_group": "I-42d", "property": "Bader charges", "method": {"name": "r²SCAN, with Bader's analysis of the density", "program": "our DFT code", "known_error": "In our tests on over 100 crystals, our DFT code's and VASP's mean charges of an element differed by 0.01 e in the median, and by about 0.3 e at most, in perchlorates, where our DFT code's match a calculation with all the electrons."}, "notes": ["A Bader charge is not an oxidation state: in a salt it's usually smaller, and in an alloy it also counts how the atoms share the space.", "Our own script averages the atoms' charges, and gives any maximum of the density on a bond between two like atoms of a non-metal or metalloid to those atoms.", "The remaining notes are on the crystal's structure and ground state.", "In our tests on compounds of Rh, Ir, Pd, Pt or Au with oxygen or a halogen, the gap in r²SCAN was typically 30 to 50% narrower than HSE06's, which may itself be too wide."], "structure": {"cell": {"a": 11.685, "c": 5.709}, "sites": [["Pd", "4a", 0, 0, 0], ["Pd", "8d", 0.4196, 0.25, 0.125], ["B", "8d", 0.9992, 0.25, 0.125], ["B", "16e", 0.1483, 0.6846, 0.4465], ["O", "8d", 0.2487, 0.25, 0.125], ["O", "8d", 0.5893, 0.25, 0.125], ["O", "16e", 0.0698, 0.6625, 0.248], ["O", "16e", 0.0736, 0.1872, 0.2913]], "relaxed_in": "r²SCAN", "starting_structure": "a measured one from the Crystallography Open Database"}, "values": {"mean_charges_e": {"Pd": 1.01, "B": 2.44, "O": -1.47}, "mean_basin_volumes_Å3": {"Pd": 17.5, "B": 1.1, "O": 11.2}}, "ground_state": {"method": "r²SCAN", "program": "our DFT code", "energy_above_hull_meV_per_atom": 0, "magnetic_order": "none"}, "run_times": {"this_property": ["Our DFT code, r²SCAN single point with Bader charges (42 atoms, 160 k-points): 35 s on 16 vCPUs (AMD EPYC)."]}}